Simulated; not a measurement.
{"material": "ErZn₁₂ on SiGe(110)", "family": "metallic compounds on silicon and germanium", "design": {"semiconductor": "SiGe", "face": "(110)", "contact": "ErZn12"}, "name": "ErZn₁₂ on SiGe(110)", "semiconductor": "SiGe", "semiconductor_face": "(110)", "contact": "ErZn12", "contact_structure": "relaxed from COD 1524775", "contact_space_group": "I4/mmm", "spin": "none, so any magnetic order is left out", "terminating_element": null, "segregated_element": null, "method": "Periodic cells of alternating semiconductor and contact, each with two interfaces and its own orientation of the contact, which takes the strain. The learned potential PET-MAD chose each cell's endings and arrangement. Our DFT code then relaxed all but the semiconductor's middle in r²SCAN (PAW, 480 eV). A barrier joins r²SCAN's Fermi level to the bulk's HSE06 band edges through the electrostatic potential in that middle, with spin–orbit coupling in the valence edge. It and the interface energy are means of the cell's two interfaces. The interface energy is against the bulk semiconductor and the strained contact, whose strain energy is the learned potential's, at the chemical potentials given, which are in the middle of any range that is left free, and against the pure element for any added atoms. That with no reservoir has each cell at the potentials that favour it least, of those that the two crystals allow. A relaxation has settled once its forces are under 0.12 eV/Å and the next step promises under 0.03 eV, or once they are under 0.35 eV/Å and two steps have gained under 0.03 eV.", "check_against_measurements": {"summary": "This method failed its comparison with measurements on such contacts. Against published barriers of 12 compound contacts on Si and Ge, half of them sputtered nitrides and most with one reading, it was 0.30 eV off (root mean square). The difference between two contacts was 0.36 eV off, which is worse than the 0.26 eV of predicting none, and had the right sign in only 7 of 18 pairs that differ by 0.2 eV or more. Three of the nitrides, including the worst miss, had an amorphous layer at the interface, which the calculation lacks, but it fails without them too. SiGe and interface energies are unchecked. So these values are this method's, and aren't known to be a real contact's.", "properties": {}}, "known_limit": "Where our DFT code holds a lanthanide's 4f shell in the core, it uses pslibrary's PAW files with an added f projector. That projector was set by agreement with VASP, so a repeat in VASP isn't wholly independent.", "notes": ["with one cell, the barrier is that of the arrangement found, and another search could give a different one", "the 4f electrons of Er are held in the core, as for a trivalent atom", "every interface is clean and at 0 K; the search lets the outer 3 to 4 Å of each crystal mix, which for a reactive metal can take up most or all of the contact, as that may be only 11 Å thick", "the search is short and can miss the lowest arrangement, and the barriers have no image lowering or band bending", "the k-mesh is shifted to leave out the zone's centre, so states at a band's very edge aren't sampled; a negative barrier means that the Fermi level lies in the band, and its size is rough", "VASP supplied the band edges' small steps from the k-mesh to the true extrema, and the spin–orbit shift", "the learned potential was given Y in place of Er", "SiGe is an ordered crystal, which stands for the alloy with equal parts"], "electron_barrier_eV": 0.63, "hole_barrier_eV": 0.41, "hse06_band_gap_eV": 1.03, "interface_energy_J_per_m2": 0.81, "interface_energy_with_no_reservoir_J_per_m2": 1.13, "values_are": "means over the cells", "cells_without_a_result": 0, "barrier_standard_error_eV": 0.14, "barrier_standard_error_is": "from the 0.14 eV by which such a contact's cells usually scatter", "chemical_potentials_against_the_elements_eV": {"Si": 0.01, "Ge": 0.01, "Er": -1.43, "Zn": -0.11}, "cells": [{"contact_face": "(101)", "contact_strains_percent": [1.9, -3.2], "area_angstrom2": 87.0, "formula": "Er9Ge52Si52Zn79", "electron_barrier_eV": 0.63, "hole_barrier_eV": 0.41, "interface_energy_J_per_m2": 0.81, "rough_electron_barriers_at_the_semiconductors_upper_and_lower_faces_from_the_field_in_its_middle_eV": [0.69, 0.57], "k_mesh": [4, 2, 1], "largest_force_eV_per_angstrom": 0.051, "relaxation_settled": true, "thickest_mixed_layer_angstrom": 0.0, "contact_atoms": 88, "contact_atoms_over_3.6_angstrom_from_the_semiconductors": 65, "structure_from_the_learned_potential": {"lattice_angstrom": [[3.921, 5.545, 0.0], [-11.762, 5.545, 0.0], [3.695, 1.776, 41.184]], "species": ["Zn", "Zn", "Zn", "Zn", "Zn", "Zn", "Zn", "Zn", "Zn", "Zn", "Zn", "Zn", "Zn", "Zn", "Zn", "Zn", "Zn", "Zn", "Er", "Zn", "Zn", "Zn", "Er", "Zn", "Zn", "Er", "Ge", "Si", "Si", "Si", "Ge", "Ge", "Si", "Ge", "Ge", "Ge", "Ge", "Si", "Si", "Si", "Ge", "Si", "Si", "Si", "Si", "Si", "Ge", "Ge", "Ge", "Ge", "Si", "Si", "Si", "Si", "Ge", "Ge", "Ge", "Ge", "Si", "Si", "Si", "Si", "Ge", "Ge", "Ge", "Ge", "Si", "Si", "Si", "Si", "Ge", "Ge", "Ge", "Ge", "Si", "Si", "Si", "Si", "Ge", "Ge", "Ge", "Ge", "Si", "Si", "Si", "Si", "Ge", "Ge", "Ge", "Ge", "Si", "Si", "Si", "Si", "Ge", "Ge", "Ge", "Ge", "Si", "Si", "Si", "Si", "Ge", "Ge", "Ge", "Ge", "Ge", "Ge", "Ge", "Ge", "Si", "Si", "Si", "Si", "Si", "Ge", "Ge", "Ge", "Si", "Si", "Ge", "Si", "Ge", "Si", "Si", "Ge", "Ge", "Ge", "Si", "Si", "Zn", "Zn", "Zn", "Er", "Zn", "Zn", "Er", "Zn", "Zn", "Zn", "Zn", "Zn", "Zn", "Zn", "Zn", "Zn", "Zn", "Zn", "Zn", "Zn", "Zn", "Zn", "Zn", "Zn", "Zn", "Zn", "Zn", "Zn", "Zn", "Zn", "Er", "Er", "Zn", "Zn", "Zn", "Zn", "Zn", "Zn", "Zn", "Zn", "Zn", "Zn", "Zn", "Zn", "Zn", "Zn", "Zn", "Zn", "Zn", "Zn", "Zn", "Zn", "Zn", "Zn", "Zn", "Zn", "Er", "Er", "Zn", "Zn", "Zn", "Zn"], "cartesian_positions_angstrom": [[-9.53, 4.838, -17.207], [-3.484, 2.123, -17.192], [-5.02, 6.11, -16.924], [0.857, 3.387, -16.761], [-4.168, 8.546, -16.235], [-5.511, 3.411, -16.228], [-0.834, 5.508, -16.185], [0.257, 0.659, -16.122], [-9.054, 7.152, -16.119], [-3.147, 4.413, -16.134], [1.734, 5.854, -16.053], [-6.683, 8.057, -16.03], [-7.253, 5.443, -15.893], [-1.249, 2.765, -15.397], [-2.79, 6.761, -15.152], [-8.698, 9.438, -15.082], [1.188, 2.099, -14.169], [0.601, 4.604, -14.199], [-9.849, 4.712, -14.094], [-4.708, 5.096, -14.136], [-6.804, 3.638, -14.063], [-4.909, 7.496, -13.976], [-3.923, 2.045, -13.942], [-1.987, 4.777, -13.764], [-1.012, 0.68, -13.568], [-7.617, 6.991, -13.285], [-7.961, 9.826, -11.907], [1.873, 2.714, -11.868], [-1.862, 2.496, -11.868], [-1.944, 8.321, -11.858], [-0.076, 4.162, -11.809], [-3.805, 4.137, -11.815], [-5.754, 8.452, -11.75], [-7.781, 4.363, -11.773], [-1.954, 6.961, -9.854], [-9.844, 6.936, -9.821], [-5.828, 6.971, -9.828], [-3.871, 5.531, -9.865], [-0.022, 5.543, -9.833], [-7.846, 11.017, -9.803], [-1.948, 1.326, -9.776], [-7.824, 5.64, -9.762], [-1.958, 8.323, -7.867], [-9.823, 8.312, -7.85], [-1.965, 2.752, -7.85], [-5.84, 8.333, -7.84], [-3.913, 4.158, -7.872], [-0.019, 4.158, -7.86], [-7.813, 4.194, -7.833], [-7.834, 9.665, -7.834], [-7.833, 5.563, -5.871], [-3.911, 5.539, -5.895], [-0.004, -0.01, -5.887], [-0.005, 5.541, -5.892], [-5.86, 6.933, -5.883], [-1.956, 6.938, -5.892], [-9.809, 6.929, -5.884], [-1.962, 1.382, -5.88], [-5.881, 8.317, -3.921], [-5.881, 2.772, -3.921], [1.96, 2.772, -3.921], [-1.96, 2.772, -3.921], [-7.841, 4.158, -3.921], [-3.921, 4.158, -3.921], [-7.841, 9.703, -3.921], [0.0, 4.158, -3.921], [-7.841, 5.545, -1.96], [-3.921, 5.545, -1.96], [0.0, 0.0, -1.96], [0.0, 5.545, -1.96], [-5.881, 6.931, -1.96], [-1.96, 6.931, -1.96], [-9.802, 6.931, -1.96], [-1.96, 1.386, -1.96], [-5.881, 8.317, 0.0], [-5.881, 2.772, 0.0], [1.96, 2.772, 0.0], [-1.96, 2.772, 0.0], [-7.841, 4.158, 0.0], [-3.921, 4.158, 0.0], [-7.841, 9.703, 0.0], [0.0, 4.158, 0.0], [-7.841, 5.545, 1.96], [-3.921, 5.545, 1.96], [0.0, 0.0, 1.96], [0.0, 5.545, 1.96], [-5.881, 6.931, 1.96], [-1.96, 6.931, 1.96], [-9.802, 6.931, 1.96], [-1.96, 1.386, 1.96], [-5.881, 8.317, 3.921], [-5.881, 2.772, 3.921], [1.96, 2.772, 3.921], [-1.96, 2.772, 3.921], [-7.841, 4.158, 3.921], [-3.921, 4.158, 3.921], [-7.841, 9.703, 3.921], [0.0, 4.158, 3.921], [-7.846, 5.536, 5.894], [-3.924, 5.541, 5.892], [-0.004, 0.004, 5.892], [-0.003, 5.54, 5.878], [-5.887, 6.928, 5.878], [-1.964, 6.93, 5.879], [-9.796, 6.929, 5.883], [-1.967, 1.389, 5.895], [0.008, 4.13, 7.818], [-3.933, 4.161, 7.866], [-7.861, 4.152, 7.87], [-7.839, 9.733, 7.878], [-1.977, 8.322, 7.833], [-5.905, 8.312, 7.837], [-9.776, 8.313, 7.846], [-1.974, 2.769, 7.874], [-0.013, 5.54, 9.737], [-1.963, 6.906, 9.754], [-9.791, 6.923, 9.818], [-5.908, 6.931, 9.798], [3.906, 5.577, 9.865], [-3.945, 5.55, 9.837], [-1.985, 1.396, 9.854], [-7.832, 5.492, 9.883], [-0.114, 4.306, 11.771], [-5.939, 8.304, 11.757], [-9.817, 8.354, 11.74], [-3.977, 4.184, 11.83], [-7.743, 4.031, 11.83], [-7.776, 9.879, 11.917], [-1.961, 2.735, 11.9], [-1.838, 8.039, 11.87], [-0.947, 6.087, 13.479], [-0.128, 1.8, 13.658], [-5.713, 4.702, 13.853], [-3.921, 7.3, 13.859], [-6.929, 6.971, 13.472], [-9.387, 7.079, 13.779], [1.861, 4.517, 13.965], [-2.58, 1.942, 14.156], [-8.337, 4.9, 14.156], [-2.963, 4.435, 14.177], [-6.984, 10.652, 14.642], [-4.928, 2.563, 15.104], [-0.577, 3.743, 15.603], [-6.291, 6.535, 15.854], [-5.584, 9.031, 15.989], [-8.062, 8.484, 15.808], [0.306, 6.184, 16.079], [-6.925, 3.813, 16.082], [-2.155, 5.916, 16.044], [1.315, 1.954, 16.038], [-1.032, 0.986, 16.058], [-4.516, 4.781, 16.221], [-2.698, 3.082, 16.81], [-8.52, 5.874, 16.853], [1.695, 4.323, 17.07], [-4.126, 7.179, 17.096], [-0.132, 2.505, 18.188], [-5.99, 5.306, 18.321], [1.593, 6.518, 18.319], [-4.323, 9.314, 18.339], [-1.342, 7.917, 18.345], [-7.232, 10.683, 18.266], [-3.246, 5.194, 18.349], [-9.14, 7.928, 18.271], [-0.628, 4.964, 18.324], [-6.501, 7.774, 18.334], [-2.443, 3.168, 19.609], [-8.334, 5.953, 19.64], [-3.921, 7.21, 19.948], [1.973, 4.412, 19.872], [-4.431, 4.576, 20.546], [-10.303, 7.34, 20.514], [-6.941, 4.107, 20.553], [-1.034, 1.341, 20.535], [-2.028, 5.498, 20.569], [-7.923, 8.278, 20.561], [0.389, 6.412, 20.552], [-5.539, 9.231, 20.586], [-6.046, 6.579, 21.213], [-0.136, 3.787, 21.137], [-1.595, 7.822, 21.482], [-7.523, 10.603, 21.506], [-9.282, 8.806, 22.835], [-3.4, 6.015, 22.801], [0.274, 1.699, 22.788], [-5.714, 4.443, 22.777], [-2.695, 3.081, 22.754], [-8.599, 5.86, 22.816], [-0.693, 5.842, 22.748], [-6.655, 8.658, 22.826], [2.0, 5.716, 22.89], [-3.988, 8.462, 22.798]]}, "structure_relaxed_in_r2scan": {"lattice_angstrom": [[3.921, 5.545, 0.0], [-11.762, 5.545, 0.0], [3.703, 1.781, 41.186]], "species": ["Zn", "Zn", "Zn", "Zn", "Zn", "Zn", "Zn", "Zn", "Zn", "Zn", "Zn", "Zn", "Zn", "Zn", "Zn", "Zn", "Zn", "Zn", "Er", "Zn", "Zn", "Zn", "Er", "Zn", "Zn", "Er", "Ge", "Si", "Si", "Si", "Ge", "Ge", "Si", "Ge", "Ge", "Ge", "Ge", "Si", "Si", "Si", "Ge", "Si", "Si", "Si", "Si", "Si", "Ge", "Ge", "Ge", "Ge", "Si", "Si", "Si", "Si", "Ge", "Ge", "Ge", "Ge", "Si", "Si", "Si", "Si", "Ge", "Ge", "Ge", "Ge", "Si", "Si", "Si", "Si", "Ge", "Ge", "Ge", "Ge", "Si", "Si", "Si", "Si", "Ge", "Ge", "Ge", "Ge", "Si", "Si", "Si", "Si", "Ge", "Ge", "Ge", "Ge", "Si", "Si", "Si", "Si", "Ge", "Ge", "Ge", "Ge", "Si", "Si", "Si", "Si", "Ge", "Ge", "Ge", "Ge", "Ge", "Ge", "Ge", "Ge", "Si", "Si", "Si", "Si", "Si", "Ge", "Ge", "Ge", "Si", "Si", "Ge", "Si", "Ge", "Si", "Si", "Ge", "Ge", "Ge", "Si", "Si", "Zn", "Zn", "Zn", "Er", "Zn", "Zn", "Er", "Zn", "Zn", "Zn", "Zn", "Zn", "Zn", "Zn", "Zn", "Zn", "Zn", "Zn", "Zn", "Zn", "Zn", "Zn", "Zn", "Zn", "Zn", "Zn", "Zn", "Zn", "Zn", "Zn", "Er", "Er", "Zn", "Zn", "Zn", "Zn", "Zn", "Zn", "Zn", "Zn", "Zn", "Zn", "Zn", "Zn", "Zn", "Zn", "Zn", "Zn", "Zn", "Zn", "Zn", "Zn", "Zn", "Zn", "Zn", "Zn", "Er", "Er", "Zn", "Zn", "Zn", "Zn"], "cartesian_positions_angstrom": [[-9.535, 4.848, -17.197], [-3.489, 2.136, -17.224], [-5.041, 6.118, -16.987], [0.85, 3.398, -16.78], [-4.172, 8.564, -16.226], [-5.511, 3.388, -16.218], [-0.834, 5.504, -16.163], [0.257, 0.655, -16.093], [-9.068, 7.153, -16.085], [-3.178, 4.431, -16.153], [1.722, 5.878, -16.04], [-6.705, 8.086, -15.998], [-7.233, 5.46, -15.811], [-1.257, 2.784, -15.39], [-2.808, 6.756, -15.176], [-8.703, 9.446, -15.108], [1.195, 2.088, -14.103], [0.635, 4.628, -14.158], [-9.85, 4.706, -14.099], [-4.728, 5.089, -14.133], [-6.817, 3.584, -14.029], [-4.98, 7.488, -13.996], [-3.916, 2.066, -13.941], [-1.982, 4.782, -13.789], [-1.059, 0.668, -13.551], [-7.654, 7.026, -13.225], [-7.935, 9.85, -11.901], [1.897, 2.744, -11.802], [-1.863, 2.49, -11.844], [-1.911, 8.387, -11.832], [-0.082, 4.137, -11.789], [-3.772, 4.145, -11.836], [-5.772, 8.456, -11.743], [-7.811, 4.379, -11.773], [-1.95, 6.977, -9.856], [-9.829, 6.939, -9.8], [-5.831, 6.956, -9.83], [-3.858, 5.536, -9.868], [-0.019, 5.542, -9.822], [-7.826, 11.019, -9.78], [-1.938, 1.315, -9.768], [-7.826, 5.624, -9.742], [-1.948, 8.32, -7.863], [-9.815, 8.314, -7.837], [-1.96, 2.749, -7.851], [-5.841, 8.321, -7.841], [-3.907, 4.163, -7.879], [-0.016, 4.158, -7.856], [-7.811, 4.179, -7.826], [-7.826, 9.663, -7.827], [-7.834, 5.558, -5.871], [-3.905, 5.536, -5.896], [0.0, -0.011, -5.884], [-0.004, 5.538, -5.889], [-5.857, 6.929, -5.883], [-1.952, 6.941, -5.89], [-9.806, 6.932, -5.88], [-1.962, 1.383, -5.882], [-5.881, 8.317, -3.921], [-5.881, 2.772, -3.921], [1.96, 2.772, -3.921], [-1.96, 2.772, -3.921], [-7.841, 4.158, -3.921], [-3.921, 4.158, -3.921], [-7.841, 9.703, -3.921], [0.0, 4.158, -3.921], [-7.841, 5.545, -1.96], [-3.921, 5.545, -1.96], [0.0, 0.0, -1.96], [0.0, 5.545, -1.96], [-5.881, 6.931, -1.96], [-1.96, 6.931, -1.96], [-9.802, 6.931, -1.96], [-1.96, 1.386, -1.96], [-5.881, 8.317, 0.0], [-5.881, 2.772, 0.0], [1.96, 2.772, 0.0], [-1.96, 2.772, 0.0], [-7.841, 4.158, 0.0], [-3.921, 4.158, 0.0], [-7.841, 9.703, 0.0], [0.0, 4.158, 0.0], [-7.841, 5.545, 1.96], [-3.921, 5.545, 1.96], [0.0, 0.0, 1.96], [0.0, 5.545, 1.96], [-5.881, 6.931, 1.96], [-1.96, 6.931, 1.96], [-9.802, 6.931, 1.96], [-1.96, 1.386, 1.96], [-5.881, 8.317, 3.921], [-5.881, 2.772, 3.921], [1.96, 2.772, 3.921], [-1.96, 2.772, 3.921], [-7.841, 4.158, 3.921], [-3.921, 4.158, 3.921], [-7.841, 9.703, 3.921], [0.0, 4.158, 3.921], [-7.848, 5.535, 5.891], [-3.929, 5.543, 5.882], [-0.005, 0.0, 5.894], [-0.0, 5.534, 5.879], [-5.89, 6.93, 5.875], [-1.965, 6.926, 5.871], [-9.796, 6.927, 5.879], [-1.966, 1.389, 5.892], [0.014, 4.119, 7.815], [-3.936, 4.158, 7.843], [-7.864, 4.148, 7.864], [-7.843, 9.73, 7.878], [-1.978, 8.32, 7.816], [-5.91, 8.31, 7.834], [-9.772, 8.3, 7.844], [-1.973, 2.77, 7.861], [-0.009, 5.53, 9.724], [-1.959, 6.891, 9.716], [-9.794, 6.919, 9.819], [-5.916, 6.934, 9.792], [3.898, 5.582, 9.86], [-3.953, 5.552, 9.797], [-1.995, 1.403, 9.84], [-7.828, 5.48, 9.876], [-0.109, 4.295, 11.759], [-5.95, 8.322, 11.749], [-9.823, 8.368, 11.734], [-4.007, 4.195, 11.793], [-7.747, 3.99, 11.824], [-7.797, 9.887, 11.921], [-1.981, 2.764, 11.86], [-1.842, 8.007, 11.825], [-0.917, 6.103, 13.443], [-0.116, 1.823, 13.702], [-5.661, 4.707, 13.842], [-3.896, 7.305, 13.845], [-6.881, 6.94, 13.434], [-9.337, 7.11, 13.766], [1.854, 4.516, 13.964], [-2.583, 1.9, 14.1], [-8.32, 4.893, 14.116], [-2.945, 4.42, 14.172], [-6.98, 10.675, 14.648], [-4.934, 2.559, 15.111], [-0.582, 3.738, 15.586], [-6.315, 6.521, 15.826], [-5.587, 9.011, 15.965], [-8.078, 8.517, 15.796], [0.303, 6.186, 16.073], [-6.931, 3.803, 16.077], [-2.17, 5.918, 16.045], [1.336, 1.928, 16.022], [-1.026, 0.955, 16.039], [-4.514, 4.745, 16.256], [-2.69, 3.066, 16.846], [-8.552, 5.853, 16.845], [1.686, 4.313, 17.082], [-4.144, 7.17, 17.114], [-0.121, 2.491, 18.18], [-6.01, 5.286, 18.306], [1.595, 6.503, 18.32], [-4.335, 9.304, 18.341], [-1.346, 7.909, 18.347], [-7.244, 10.667, 18.276], [-3.237, 5.206, 18.353], [-9.118, 7.932, 18.262], [-0.606, 4.967, 18.343], [-6.503, 7.779, 18.337], [-2.476, 3.158, 19.627], [-8.349, 5.949, 19.658], [-3.903, 7.223, 19.968], [1.985, 4.422, 19.892], [-4.431, 4.587, 20.547], [-10.306, 7.356, 20.492], [-6.94, 4.118, 20.561], [-1.027, 1.34, 20.531], [-2.031, 5.506, 20.563], [-7.931, 8.292, 20.575], [0.395, 6.424, 20.561], [-5.532, 9.223, 20.599], [-6.056, 6.59, 21.23], [-0.165, 3.794, 21.129], [-1.564, 7.847, 21.46], [-7.477, 10.626, 21.516], [-9.264, 8.803, 22.867], [-3.384, 6.028, 22.812], [0.278, 1.733, 22.777], [-5.697, 4.475, 22.778], [-2.685, 3.1, 22.752], [-8.587, 5.87, 22.834], [-0.707, 5.846, 22.743], [-6.642, 8.664, 22.844], [1.994, 5.726, 22.888], [-3.956, 8.494, 22.867]]}}], "notes_on_the_results": {"notes": ["the search could add or remove atoms at the chemical potentials given, as if from a reservoir, and the interface energy includes what that gained; had the two crystals been their only source, with pure elements left over, the same cells would give 1.13 J/m², or less if those elements reacted in turn"]}, "run_times": ["structure search with the learned potential PET-MAD (192 atoms): 799 s on 16 vCPUs (AMD EPYC).", "r²SCAN relaxation in our DFT code (192 atoms): 259 s on 16 vCPUs (AMD EPYC).", "r²SCAN single point in our DFT code (192 atoms): 384 s on 60 vCPUs (AMD EPYC)."]}